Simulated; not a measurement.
{"material": "amorphous AlGaO₃ on InGaAs₂", "family": "amorphous insulators on silicon, germanium and other cubic channels", "design": {"channel": "InGaAs2", "host": "Ga", "guest": "Al", "share": 0.5, "nitrogen": 0}, "what": "one cell of amorphous AlGaO₃", "formula": "Al25Ga25O75", "method": "Quenched from the melt with the learned potential PET-MAD, which also gave the vibrations, and relaxed with its cell in r²SCAN (our DFT code). The gap with vibrations is from one snapshot, so its difference from the gap at rest is noisy. A gap is at Γ. It passes over one filled level for every 20 anions, and up to as many empty ones that are spread over fewer than ten atoms. The optical permittivity is from r²SCAN in VASP.", "check_against_measurements": {"summary": "This method failed its check, against internal photoemission from one group on 12 channels and photoemission from seven groups on silicon. Between channels, a change in the insulator's conduction edge over the channel's valence edge was 0.68 eV off (root mean square), where 0.5 was allowed and predicting no change gives 0.70. A change of insulator was 0.69 eV off for electrons, against 0.64, and 0.87 for holes, against 0.92. Without silica, both were about twice as far off as predicting no change. Against internal photoemission, the conduction edges of insulators other than silica lay 0.5 eV too low on silicon, on average, and 0.5 eV too high on germanium. Barriers for holes were 0.7 eV too high on average, and Al₂O₃'s and HfO₂'s on silicon 0.9 to 2.3 eV too high. Nine of the alloy channels weren't compared, SiGe among them. The channel's gap, which the barrier for electrons subtracts, is unchecked, as are the density, the permittivity and the bonds.", "properties": {}}, "caveats": ["By our own rule, a cell is partly crystallised if its cations' strongest Bragg peak is over half a perfect crystal's. Glassy ones have 0.15 to 0.4 of it, and some lie between.", "The hybrid's gaps of these glasses can miss those of real films by about 2 eV either way. Silica's is 9.9 eV against a measured 8.9 (Afanas'ev and Stesmans, 2000)."], "quench_ps": 15.0, "partly_crystallised": false, "density_g_cm3": 3.989, "optical_permittivity_zz": 2.948, "gap_ev": {"r2scan": 3.055, "hse06": 4.183, "dielectric_dependent_pbe0": 5.824, "dielectric_dependent_pbe0_with_vibrations": 5.616}, "cations": {"Al": {"anions_around": 4.56, "median_bond_angstrom": 1.802}, "Ga": {"anions_around": 4.48, "median_bond_angstrom": 1.89}}, "largest_force_left_ev_angstrom": 0.046, "structure_from_learned_potential": {"lattice_angstrom": [[11.483, 0.0, 0.0], [0.0, 11.483, 0.0], [0.0, 0.0, 11.483]], "sites_fractional": [["O", 0.6265, 0.1013, 0.8605], ["O", 0.8558, 0.3424, 0.5686], ["O", 0.0911, 0.4637, 0.4514], ["O", 0.275, 0.6126, 0.5908], ["Al", 0.4224, 0.5967, 0.6433], ["Ga", 0.2329, 0.0285, 0.22], ["Al", 0.3808, 0.9576, 0.412], ["Al", 0.9461, 0.4021, 0.2263], ["O", 0.4729, 0.7088, 0.1907], ["O", 0.7202, 0.172, 0.6089], ["Ga", 0.777, 0.661, 0.9035], ["Ga", 0.9686, 0.4652, 0.5677], ["Ga", 0.8952, 0.2, 0.1119], ["O", 0.6814, 0.7138, 0.5209], ["O", 0.0106, 0.5635, 0.6899], ["O", 0.005, 0.1315, 0.642], ["O", 0.9059, 0.6102, 0.5071], ["Al", 0.3713, 0.5858, 0.1815], ["Al", 0.1543, 0.864, 0.3903], ["Al", 0.3373, 0.96, 0.9832], ["O", 0.629, 0.3192, 0.7685], ["Ga", 0.423, 0.3342, 0.6219], ["Al", 0.6509, 0.2494, 0.9226], ["Al", 0.8074, 0.0568, 0.9205], ["O", 0.3866, 0.0182, 0.8542], ["Al", 0.6195, 0.5916, 0.4511], ["Ga", 0.8724, 0.1756, 0.5661], ["Al", 0.2874, 0.1864, 0.4031], ["O", 0.4676, 0.5959, 0.4768], ["O", 0.6965, 0.6132, 0.3159], ["O", 0.3153, 0.3233, 0.4983], ["O", 0.5207, 0.7141, 0.6694], ["O", 0.8587, 0.8102, 0.8816], ["Al", 0.8053, 0.8674, 0.7367], ["O", 0.514, 0.9006, 0.4475], ["Ga", 0.0352, 0.2517, 0.7506], ["O", 0.1388, 0.2067, 0.4622], ["O", 0.5503, 0.3015, 0.532], ["Al", 0.2122, 0.687, 0.7174], ["Ga", 0.3154, 0.5286, 0.9118], ["O", 0.0602, 0.194, 0.0938], ["O", 0.8191, 0.019, 0.7751], ["O", 0.4694, 0.4646, 0.6977], ["Al", 0.1655, 0.3471, 0.5167], ["Al", 0.9103, 0.919, 0.4664], ["Ga", 0.1086, 0.5554, 0.3155], ["Ga", 0.9462, 0.7075, 0.6347], ["O", 0.356, 0.6313, 0.7951], ["Ga", 0.2597, 0.2878, 0.8773], ["O", 0.0808, 0.7739, 0.0725], ["O", 0.1434, 0.652, 0.8623], ["O", 0.0922, 0.7767, 0.6686], ["O", 0.314, 0.8116, 0.9598], ["O", 0.7124, 0.652, 0.0481], ["O", 0.5352, 0.2329, 0.0197], ["O", 0.8764, 0.0698, 0.4412], ["O", 0.2791, 0.6017, 0.0547], ["O", 0.1074, 0.9318, 0.255], ["Ga", 0.6564, 0.0641, 0.708], ["O", 0.6923, 0.4019, 0.9491], ["Ga", 0.4492, 0.3505, 0.0674], ["Al", 0.1754, 0.2833, 0.1501], ["Ga", 0.4213, 0.7848, 0.8202], ["O", 0.6613, 0.1471, 0.3796], ["O", 0.8851, 0.2698, 0.282], ["O", 0.2364, 0.0242, 0.4151], ["O", 0.2225, 0.0399, 0.6534], ["Al", 0.581, 0.4522, 0.8403], ["O", 0.8882, 0.8178, 0.3502], ["O", 0.719, 0.9681, 0.01], ["O", 0.4441, 0.4557, 0.1809], ["O", 0.6739, 0.5059, 0.5729], ["O", 0.1039, 0.9315, 0.8807], ["O", 0.6657, 0.9083, 0.6722], ["Ga", 0.1619, 0.9109, 0.7351], ["O", 0.953, 0.357, 0.84], ["O", 0.4224, 0.1168, 0.4211], ["O", 0.2918, 0.8151, 0.4384], ["Ga", 0.6411, 0.6876, 0.1771], ["Al", 0.7984, 0.1479, 0.3279], ["O", 0.0606, 0.9352, 0.4905], ["O", 0.8962, 0.3687, 0.0882], ["Al", 0.6741, 0.6361, 0.6674], ["O", 0.9413, 0.5495, 0.2762], ["O", 0.349, 0.2489, 0.7441], ["O", 0.9438, 0.0276, 0.9915], ["O", 0.0917, 0.7249, 0.3254], ["Ga", 0.3234, 0.6597, 0.4395], ["Al", 0.7664, 0.9328, 0.1496], ["Al", 0.0129, 0.812, 0.2161], ["O", 0.8018, 0.7022, 0.721], ["Ga", 0.9706, 0.8616, 0.9805], ["Al", 0.8461, 0.4051, 0.9499], ["Al", 0.1966, 0.7204, 0.9918], ["Al", 0.4872, 0.8693, 0.1877], ["O", 0.105, 0.405, 0.2179], ["O", 0.8172, 0.0731, 0.196], ["O", 0.6533, 0.5828, 0.8118], ["Ga", 0.5802, 0.8304, 0.5646], ["Al", 0.1228, 0.0714, 0.5351], ["O", 0.1935, 0.4353, 0.8617], ["O", 0.2982, 0.8232, 0.7215], ["Ga", 0.6862, 0.3444, 0.6159], ["O", 0.8824, 0.8596, 0.6016], ["O", 0.2739, 0.5855, 0.3058], ["O", 0.9001, 0.5512, 0.9223], ["O", 0.6424, 0.8556, 0.2062], ["O", 0.0936, 0.3578, 0.6476], ["Al", 0.5572, 0.1529, 0.4857], ["Ga", 0.5726, 0.9702, 0.9424], ["O", 0.2283, 0.0332, 0.0583], ["O", 0.5588, 0.8296, 0.8742], ["O", 0.4503, 0.4453, 0.9291], ["Ga", 0.8519, 0.6582, 0.3651], ["O", 0.2854, 0.3018, 0.038], ["O", 0.4689, 0.9588, 0.0638], ["Ga", 0.0388, 0.5127, 0.8394], ["Ga", 0.0957, 0.0793, 0.9724], ["Ga", 0.3696, 0.0882, 0.7158], ["O", 0.8893, 0.8441, 0.1299], ["O", 0.3684, 0.9384, 0.2566], ["O", 0.2511, 0.1904, 0.251], ["O", 0.1394, 0.1824, 0.8541], ["O", 0.5073, 0.0863, 0.6306], ["O", 0.7999, 0.203, 0.9693]]}, "structure_after_r2scan": {"lattice_angstrom": [[11.354, -0.144, 0.019], [-0.144, 11.41, 0.057], [0.019, 0.057, 11.627]], "sites_fractional": [["O", 0.6264, 0.0995, 0.8607], ["O", 0.8573, 0.3419, 0.5687], ["O", 0.0932, 0.4638, 0.4494], ["O", 0.2711, 0.6143, 0.5922], ["Al", 0.4181, 0.5957, 0.6459], ["Ga", 0.2397, 0.0323, 0.2172], ["Al", 0.3868, 0.9623, 0.4122], ["Al", 0.9473, 0.4048, 0.2207], ["O", 0.4713, 0.7079, 0.1909], ["O", 0.7168, 0.1673, 0.6035], ["Ga", 0.7738, 0.6574, 0.9084], ["Ga", 0.9732, 0.4669, 0.5671], ["Ga", 0.8964, 0.2012, 0.1103], ["O", 0.681, 0.7165, 0.5229], ["O", 0.0149, 0.5649, 0.6882], ["O", 0.0039, 0.1308, 0.6381], ["O", 0.9093, 0.6111, 0.5059], ["Al", 0.369, 0.5829, 0.181], ["Al", 0.1584, 0.8671, 0.3894], ["Al", 0.3345, 0.9572, 0.9819], ["O", 0.6307, 0.3175, 0.7672], ["Ga", 0.4246, 0.3337, 0.6218], ["Al", 0.6476, 0.2467, 0.9235], ["Al", 0.8075, 0.0587, 0.9194], ["O", 0.385, 0.0167, 0.8543], ["Al", 0.6196, 0.5915, 0.456], ["Ga", 0.8715, 0.174, 0.5617], ["Al", 0.2907, 0.1879, 0.4028], ["O", 0.466, 0.5943, 0.481], ["O", 0.6945, 0.6128, 0.3203], ["O", 0.318, 0.3249, 0.4984], ["O", 0.5194, 0.7137, 0.6706], ["O", 0.8543, 0.8093, 0.884], ["Al", 0.8064, 0.8684, 0.7373], ["O", 0.5218, 0.9112, 0.4521], ["Ga", 0.0348, 0.2501, 0.7473], ["O", 0.1398, 0.2055, 0.4604], ["O", 0.5535, 0.3043, 0.534], ["Al", 0.2055, 0.685, 0.7181], ["Ga", 0.3145, 0.5263, 0.9143], ["O", 0.0622, 0.194, 0.0946], ["O", 0.8208, 0.0211, 0.7764], ["O", 0.4692, 0.4645, 0.6995], ["Al", 0.1666, 0.3467, 0.5142], ["Al", 0.9084, 0.9185, 0.4638], ["Ga", 0.1092, 0.5566, 0.3145], ["Ga", 0.9443, 0.7095, 0.6321], ["O", 0.3515, 0.6279, 0.795], ["Ga", 0.2603, 0.2888, 0.8763], ["O", 0.0789, 0.7708, 0.0741], ["O", 0.1379, 0.6512, 0.8638], ["O", 0.0892, 0.7801, 0.6715], ["O", 0.3109, 0.8081, 0.9595], ["O", 0.7133, 0.6505, 0.0543], ["O", 0.534, 0.2275, 0.0234], ["O", 0.8748, 0.0698, 0.4373], ["O", 0.276, 0.5971, 0.0551], ["O", 0.1128, 0.9333, 0.2541], ["Ga", 0.6543, 0.0632, 0.7095], ["O", 0.6884, 0.4001, 0.9474], ["Ga", 0.4501, 0.3473, 0.0667], ["Al", 0.1773, 0.2859, 0.1508], ["Ga", 0.4184, 0.7819, 0.8219], ["O", 0.6631, 0.1603, 0.3768], ["O", 0.8887, 0.2724, 0.2794], ["O", 0.2404, 0.0241, 0.4173], ["O", 0.2204, 0.0402, 0.6544], ["Al", 0.5788, 0.4496, 0.8369], ["O", 0.8881, 0.8172, 0.3492], ["O", 0.7186, 0.969, 0.0108], ["O", 0.4418, 0.4537, 0.1772], ["O", 0.6763, 0.5082, 0.577], ["O", 0.1035, 0.9315, 0.8842], ["O", 0.6632, 0.9066, 0.6782], ["Ga", 0.1615, 0.9114, 0.7399], ["O", 0.95, 0.354, 0.8345], ["O", 0.4274, 0.1224, 0.4212], ["O", 0.296, 0.8156, 0.4377], ["Ga", 0.6412, 0.6866, 0.1813], ["Al", 0.8, 0.1505, 0.3251], ["O", 0.0601, 0.934, 0.4863], ["O", 0.8993, 0.3699, 0.0838], ["Al", 0.673, 0.6382, 0.6697], ["O", 0.9405, 0.5494, 0.2754], ["O", 0.3494, 0.2488, 0.7451], ["O", 0.9427, 0.0292, 0.9909], ["O", 0.0938, 0.7259, 0.3243], ["Ga", 0.3231, 0.659, 0.4412], ["Al", 0.7675, 0.9343, 0.1482], ["Al", 0.0154, 0.813, 0.2155], ["O", 0.8043, 0.7031, 0.72], ["Ga", 0.9691, 0.8611, 0.9818], ["Al", 0.8438, 0.3975, 0.9465], ["Al", 0.1919, 0.7147, 0.9929], ["Al", 0.4869, 0.8689, 0.1865], ["O", 0.1075, 0.4088, 0.2147], ["O", 0.816, 0.0756, 0.1948], ["O", 0.6508, 0.5848, 0.814], ["Ga", 0.58, 0.8315, 0.5664], ["Al", 0.1232, 0.0696, 0.5351], ["O", 0.191, 0.4336, 0.8606], ["O", 0.2964, 0.8228, 0.7248], ["Ga", 0.6899, 0.3457, 0.6172], ["O", 0.8802, 0.8643, 0.6004], ["O", 0.276, 0.5852, 0.3068], ["O", 0.8956, 0.547, 0.9182], ["O", 0.6429, 0.8558, 0.2071], ["O", 0.0957, 0.3574, 0.6444], ["Al", 0.5636, 0.1558, 0.4876], ["Ga", 0.5722, 0.9657, 0.9428], ["O", 0.23, 0.0336, 0.0579], ["O", 0.5575, 0.8236, 0.8783], ["O", 0.448, 0.4398, 0.9268], ["Ga", 0.8538, 0.6564, 0.3651], ["O", 0.2844, 0.3003, 0.036], ["O", 0.4667, 0.955, 0.0624], ["Ga", 0.0353, 0.5111, 0.8374], ["Ga", 0.0969, 0.0811, 0.974], ["Ga", 0.3684, 0.0881, 0.7175], ["O", 0.8908, 0.8475, 0.1313], ["O", 0.3742, 0.943, 0.2585], ["O", 0.2547, 0.1942, 0.2513], ["O", 0.1369, 0.1824, 0.8529], ["O", 0.5051, 0.0865, 0.6321], ["O", 0.8001, 0.2061, 0.9673]]}, "run_times": ["r²SCAN and HSE06 on the channel's crystal in our DFT code (8 atoms): 279 s on 16 vCPUs (AMD EPYC).", "melt, quench and vibrations of the glass with PET-MAD, 6 runs (125 atoms): 2,563 to 3,198 s each on 4 vCPUs (AMD EPYC).", "r²SCAN relaxation of the glass in our DFT code, 6 runs (125 atoms): 83 to 258 s each on 16 vCPUs (AMD EPYC).", "levels of the glass in our DFT code, once with HSE06 and twice with dielectric-dependent PBE0, 6 runs (125 atoms): 264 to 330 s each on 16 vCPUs (AMD EPYC).", "melt and quench of the insulator on the channel with PET-MAD, 10 runs (270 atoms): 1,640 to 2,288 s each on 16 vCPUs (AMD EPYC).", "r²SCAN relaxation of the stack in our DFT code, 10 runs (270 atoms): 268 to 981 s each on 16 vCPUs (AMD EPYC, Intel Xeon)."]}